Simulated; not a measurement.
{"formula": "LiSr2OsO6", "space_group": "Fm-3m", "property": "band gap", "method": {"name": "HSE06, without phonons or spin–orbit coupling", "program": "The DFT code, with its own PAW data", "known_error": "In our one test on a magnet of a 4d or 5d metal HSE06's gap was about 2 eV wider than the measured one, and in 44 magnetic insulators of 3d metals it missed by 0.7 eV on average."}, "notes": ["HSE06 with spin–orbit coupling isn't set up here for magnets.", "Spin–orbit coupling, which is left out, may change this gap.", "An atomic sphere holds only a third to three quarters of a 4d or 5d ion's spin.", "The remaining notes are on the crystal's structure and ground state.", "Without a U, r²SCAN can turn an insulating oxide or halide with moments into a metal.", "The magnetic orders were compared without spin–orbit coupling, which is strong on Os, and can change which is lowest.", "r²SCAN can give a metal moments that are too large, or that the real one lacks, and can choose the wrong order."], "caution": "Some of these results are doubtful; see the notes after them.", "structure": {"cell": {"a": 7.827}, "sites": [["Li", "4a", 0, 0, 0], ["Sr", "8c", 0.25, 0.25, 0.25], ["Os", "4b", 0.5, 0.5, 0.5], ["O", "24e", 0.2603, 0, 0]], "relaxed_in": "r²SCAN", "starting_structure": "a calculated one from the Materials Project"}, "values": {"band_gap_eV": 0.86, "gap_type": null, "least_direct_gap_eV": null, "band_gap_with_spin_orbit_eV": null, "sizes_of_the_largest_moments_within_atomic_spheres_μB": {"Os": 0.52}}, "ground_state": {"method": "r²SCAN", "program": "dft", "energy_above_hull_meV_per_atom": 0, "band_gap_eV": 0.0, "band_gap_with_spin_orbit_eV": 0.0, "magnetic_order": "ferromagnetic"}, "notes_on_the_results": {"notes": ["By itself the majority spin has a gap of 0.86 eV, and the minority spin one of 2.15.", "The band edges were sought over the whole zone, but the least direct gap wasn't.", "HSE06's state is the lowest that the DFT code found in a search among other orbitals, spin states and valences, in the ground state's cell and magnetic order.", "It lies 19 meV per atom below the state that HSE06 reaches without a search, which has no gap.", "Its electrons have less symmetry than the structure, which wasn't relaxed in that state.", "A distortion would probably widen the gap.", "The search can miss a lower state, and doesn't try orders of the charges or orbitals that need a larger cell.", "The gap is from a k-mesh of 125 points, and changes by under 1% on one of 343.", "HSE06 can hold up moments and open a false gap in a compound of a 4d or 5d metal that is really a metal, as many ruthenates and molybdates are.", "The structure was relaxed as a metal's, since r²SCAN leaves it no gap.", "The remaining notes are on the crystal's structure and ground state.", "The Os ions lie on a symmetry axis and, by a rough count from the net moment, may have their d level partly filled. Uniform strains that split it led to no clearly lower state, but no run started from a Jahn–Teller distortion that alternates from ion to ion. So r²SCAN could have missed a gap that needs such a distortion, or an order of the orbitals or charges."]}, "run_times": {"this_property": ["HSE06 single point (10 atoms, 5×5×5 k-mesh, spin-polarised): 19 s on 16 vCPUs (Intel Xeon).", "HSE06 search for a lower state of the electrons (10 atoms, 5×5×5 k-mesh, spin-polarised): 5.5 min on 16 vCPUs (Intel Xeon).", "HSE06 single point with a search for the band edges (10 atoms, 5×5×5 k-mesh, spin-polarised): 19 s on 16 vCPUs (Intel Xeon).", "HSE06 single point with a search for the band edges, on a denser k-mesh (10 atoms, 7×7×7 k-mesh, spin-polarised): 45 s on 16 vCPUs (Intel Xeon).", "Together these used 1.8 vCPU-hours."]}}